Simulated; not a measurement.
{"formula": "LaTa3O9", "space_group": "Pnma", "property": "point defect", "of": {"defect": "F on O's site", "site": ["O", "4c", 0.4364, 0.25, 0.5204]}, "method": {"name": "HSE06 supercell at one k-point, with the atoms held where r²SCAN left them after a search in PBEsol, and corrected for its size", "program": "VASP 6.6.1, with our DFT code for the band gap and the permittivities, and pydefect 0.10.1 for the correction", "known_error": "Twenty donors' levels were 0.13 eV from measured ones on average, but the eight deeper than 0.1 eV were 0.3 off and the worst 1.2."}, "notes": ["Only the nearest neighbours are listed, so longer bonds may be left out.", "In such a compound of Ta, HSE06's gap may be too wide as well as too narrow, and the levels' depths err with it.", "The remaining notes are on the crystal's structure and ground state.", "In a wide-gap oxide of Ti, V, Nb, Ta, Mo or W, the gap in r²SCAN is typically 0 to 15% below the measured edge of absorption, by our tests."], "caution": "Some of these results are doubtful; see the notes after them.", "structure": {"cell": {"a": 6.589, "b": 7.685, "c": 12.528}, "sites": [["La", "4c", 0.0486, 0.25, 0.5231], ["Ta", "4a", 0, 0, 0], ["Ta", "8d", 0.2188, 0.0022, 0.2836], ["O", "4c", 0.1918, 0.25, 0.3186], ["O", "4c", 0.2938, 0.25, 0.7959], ["O", "4c", 0.4364, 0.25, 0.5204], ["O", "8d", 0.0271, 0.0327, 0.1565], ["O", "8d", 0.0899, 0.017, 0.6657], ["O", "8d", 0.2165, 0.5278, 0.4568]], "relaxed_in": "r²SCAN", "starting_structure": "a measured one from the Crystallography Open Database"}, "values": {"host_band_gap_eV": 4.29, "stable_charges": [1, 0], "further_charges_may_be_stable": true, "transition_levels": [{"charges": "+1/0", "above_valence_band_eV": null, "below_conduction_band_eV": null}]}, "ground_state": {"method": "r²SCAN", "program": "our DFT code", "energy_above_hull_meV_per_atom": 0, "magnetic_order": "none"}, "notes_on_the_results": {"notes": ["Charges from +1 to −1 were calculated, in a supercell of 104 atoms whose images lie 10.1 Å apart. There, at one mean-value k-point, away from Γ, VASP relaxed eleven defect structures with PBEsol, and then, with r²SCAN, the best at each charge that the defect held. A relaxation stops, often at its first step in the second functional, once it is predicted to gain under 4 meV more in the first or 8 meV in the second, and that gain is counted. One that runs out of steps may have up to 50 meV left. The size correction (after Kumagai and Oba) uses a static permittivity taken as 30 to over 200 by axis. In our DFT code's perturbation theory with r²SCAN a polar vibration is too near zero in frequency to fix the permittivity, and that vibration is taken as real and very soft. Of three sites it is on the one that is lowest at a charge of +1, by 0.11 and 0.16 eV in PBEsol. Its other charges were started only there, and on another site its levels may differ. Of the six sites that O has, only three were calculated.", "VASP then ran HSE06 on two of the defect's structures and on the perfect cell, with the atoms held. Those are the states that were stable in r²SCAN or might become so, and the hybrid hasn't tested any other charge. The valence-band top is the perfect cell's highest level, moved by r²SCAN's step from its k-point to the true top, and the gap of 4.3 eV is HSE06's by our DFT code. These values leave out spin–orbit coupling, which narrows the ground state's gap by 0.03 eV.", "A carrier is widely spread in the hybrid. In so small a cell its exchange with itself and the size correction then make its level too deep, so that isn't settled.", "As the Fermi level rises through the gap, the defect's charge goes from +1 to 0. (+1/0) isn't settled, and came out 4.23 eV above the valence-band top and 0.07 eV below the conduction-band bottom. No negative state was found to be stable in the gap (but no starting structure put a second electron into the first one's distortion).", "Counting from the valence-band top, the study from r²SCAN's energies, in the same gap, has (+1/0) at 4.08 eV. That study's energy at a charge of 0 isn't plain r²SCAN's, whose self-interaction tends to spread a carrier. The trapped electron's energy is taken from its orbital, as calculated in the same structure without that carrier. Not all of that study's levels are settled.", "At a charge of +1, it has 2 Ta at 2.15 Å and 1 La at 2.62 Å, where O had 2 Ta at 1.98 Å and 1 La at 2.56 Å. At a charge of 0, with one unpaired electron and 37% of the atoms' spin on one Ta, it has 2 Ta at 2.16 Å and 1 La at 2.59 Å, where O had 2 Ta at 1.98 Å and 1 La at 2.56 Å.", "At a charge of 0 a carrier has a wide orbital, which in so small a cell gains up to 0.10 eV too much by exchange with itself, so it may be bound that much less.", "At a charge of −1 the extra electrons spread widely from each of the search's usual starting structures that settled in PBEsol, whose conduction band lies too low. A DX centre isn't ruled out.", "Another form of this crystal is 4 meV per atom lower, so this one may be unstable to a distortion that this supercell can't hold."]}, "run_times": {"this_property": ["Our DFT code, r²SCAN single point (52 atoms, 18 k-points): 13 s on 16 vCPUs (AMD EPYC).", "Our DFT code, HSE06 single point (52 atoms, 8 k-points): 3.9 min on 16 vCPUs (AMD EPYC).", "Our DFT code, r²SCAN single point with band energies (52 atoms, 32 k-points, bands at 4 k-points): 14 s on 16 vCPUs (AMD EPYC).", "Our DFT code, r²SCAN DFPT Γ-point phonons, permittivity and Born charges with their ground state (52 atoms, 18 k-points, further k-points of its own for the field's response): 5.3 min on 16 vCPUs (AMD EPYC).", "Our DFT code, r²SCAN DFPT Γ-point phonons with their ground state (52 atoms, 72 k-points): 11 min on 16 vCPUs (AMD EPYC).", "pydefect, finite-size charge corrections, 14 runs: 2 to 5 s each on 4 vCPUs (AMD EPYC), summing to 55 s.", "Its runs, timed or not, include those on the perfect crystal, and the semilocal search for the defect's structures."]}}